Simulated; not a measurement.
{"formula": "Na2PbCeBr8", "space_group": "P2/m", "property": "electric field gradients and quadrupole couplings", "method": {"name": "r²SCAN+rVV10", "program": "dft", "known_error": "In our tests on 74 crystals, 83 quadrupole couplings of various elements lay typically 10% from the measured ones, and within 25% four times in five, though small ones can be far off."}, "notes": ["The gradients are for atoms at rest. Vzz is the tensor's principal value of largest size. A coupling is the size of eQVzz/h, for the isotope's tabulated quadrupole moment Q (Stone, IAEA, INDC(NDS)-0833, 2021). A site's number counts its element's sites in the structure's order.", "Spin–orbit coupling is left out, which can move the gradients at and beside Pb and Ce. In our tests it moved some heavy elements' by next to nothing, and Bi's in Bi₂Se₃ by over half.", "We haven't compared a gradient at Pb with measurement, so the known error doesn't cover it.", "The remaining notes are on the crystal's structure and ground state.", "r²SCAN leaves the 4f electron of trivalent Ce at the Fermi level, which can make an insulator a metal. A partly filled 4f shell has several states in r²SCAN, and a calculation can end in one that is up to 0.1 eV per atom above the lowest.", "Without spin–orbit coupling, the gap in r²SCAN+rVV10 of a compound of Pb, Bi or Po can be far wider than the real one, as it is in PbTe and Bi₂Te₃."], "caution": "The crystal's structure or ground state is in some doubt; see the notes after the results.", "values": {"sites": {"Na": {"Vzz_1e21_V_per_m2": 0.58, "asymmetry": 0.18, "isotope": "23Na", "quadrupole_coupling_size_MHz": 1.46, "highest_NQR_line_MHz": 0.734}, "Pb": {"Vzz_1e21_V_per_m2": -31.3, "asymmetry": 0.23}, "Ce": {"Vzz_1e21_V_per_m2": null}, "Br1": {"Vzz_1e21_V_per_m2": 12.8, "asymmetry": 0.5, "Vzz_axis": "towards a neighbouring Pb", "isotope": "79Br", "quadrupole_coupling_size_MHz": 95.4, "highest_NQR_line_MHz": 49.7}, "Br2": {"Vzz_1e21_V_per_m2": 10.7, "asymmetry": 0.35, "Vzz_axis": "towards a neighbouring Ce", "isotope": "79Br", "quadrupole_coupling_size_MHz": 79.9, "highest_NQR_line_MHz": 40.8}, "Br3": {"Vzz_1e21_V_per_m2": -12.9, "asymmetry": 0.29, "Vzz_axis": "at 87° to its shortest bond (to Ce)", "isotope": "79Br", "quadrupole_coupling_size_MHz": 96.5, "highest_NQR_line_MHz": 48.9}}}, "structure": {"cell": {"a": 6.558, "b": 8.795, "c": 6.923, "beta": 91.98}, "sites": [["Na", "2i", 0, 0.2413, 0], ["Pb", "1g", 0.5, 0, 0.5], ["Ce", "1h", 0.5, 0.5, 0.5], ["Br", "2m", 0.2425, 0, 0.1499], ["Br", "2n", 0.251, 0.5, 0.1668], ["Br", "4o", 0.2579, 0.2701, 0.6523]], "relaxed_in": "r²SCAN+rVV10", "starting_structure": "a calculated one from the Alexandria database"}, "ground_state": {"method": "r²SCAN+rVV10", "program": "dft", "energy_above_hull_meV_per_atom": 44, "magnetic_order": "none"}, "notes_on_the_results": {"notes": ["In 10²¹ V/m², Vzz comes out as +2.94 (asymmetry 0.59) at Ce. That isn't given as a value, since the f shell may be partly filled, and this calculation can't be relied on for which of its orbitals are filled.", "By Löwdin's projections, Br1's p orbital along the axis of Vzz holds 1.75 electrons, and the two across it 1.93 each on average; Br2's p orbital along the axis of Vzz holds 1.72 electrons, and the two across it 1.85 each on average; Br3's p orbital along the axis of Vzz holds 1.86 electrons, and the two across it 1.73 each on average. These counts move charge from anions to cations, so they compare only between sites with like neighbours, and to about 0.03 electron. In our tests an imbalance of under 0.2 electron followed the gradient poorly.", "The remaining notes are on the crystal's structure and ground state.", "Its Ce comes out tetravalent, with no moment, which is doubtful in a compound without N, O, F or Cl: in our tests Ce was trivalent in all 30 such compounds that had a gap and a measured structure, though most of their formulas ask for that. So the real crystal, if it exists, may have moments on Ce, and then a narrower gap or none, whatever the method's usual error."]}, "run_times": {"this_property": ["r²SCAN+rVV10 single point with electric field gradients (12 atoms, 96 k-points): 35 s on 16 vCPUs (Intel Xeon).", "r²SCAN+rVV10 single point (12 atoms, 96 k-points): 27 s on 16 vCPUs (Intel Xeon).", "Together these used 17 vCPU-minutes."]}}